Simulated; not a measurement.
{"film": "amorphous In–Zn oxide (In:Zn = 1:2)", "defect": "a doubly ionised oxygen vacancy", "series": "Oxygen vacancies in whole cells of amorphous In–Ga–Zn oxides, from film to film", "method": "Plane-wave PAW DFT in our DFT code, at the one k-point (¼, ¼, ¼) and at the film's own fixed lattice. r²SCAN found the structures, with the middle of a smooth cutoff at 330 eV in the searches and then at 540 eV. HSE06, DD-PBE0 and HISS are single points at those structures, at 510 eV. DD-PBE0 has 1/ε∞ = 0.249 of exact exchange, by the film's calculated ε∞, and HISS is a double range-separated hybrid. An even number of electrons was relaxed without spin, and then tested for a lower magnetic state in r²SCAN, but not in the hybrids. \"HSE06, relaxed\" has each structure converged again in HSE06. The search alone was at the k-point (½, ½, ½). A site is named by the metals about its O in the perfect film. A vacancy's site is the O's place that is left over when all O are matched to those by the least movement. The vacancy was relaxed at every O, and again with each near O halfway into it. Further starts came from a learned potential, which relaxed nine hard shakes at every O, and annealed the 16 lowest sites for 16 ps at up to 900 K. The neutral vacancy was relaxed at every O and about the lowest ionised forms, with metals drawn together, but had no anneal of its own, which may raise the level. A neutral form counts only if it keeps its electrons, though one that gives them to the conduction band may lie lower. A minimum or a hop wasn't kept if its atoms that move over 0.5 Å (16 or more, for a neutral form) form a chain across the cell, and so join their own images. A glass can relax for good when it's disturbed. So at low or limiting minima the defect was undone and the film relaxed, and any gain of over 0.05 eV was added back there, and at each minimum that is nearer to that film than to the first. That test can miss a gain, so a low site may still owe some of its depth to one. It can also find a gain that a form hadn't taken, which puts that form too high. A vacancy's O was put back in its own place and in other holes, 24 of them for the lowest sites. A minimum's chain across the cell was counted from the first film. But once the search had ended, up to two refused minima of charge +2 were tested further, if they lay over 0.05 eV under the lowest and had no chain as counted from a film that had relaxed for good. Each was kept if it stayed that low after more tests for a gain, and also after allowing for its change against plain vacancies in a cell four times as large. A gain that those tests found was also added back at any kept minimum that is nearer to its film than to every earlier one. The table's energies are r²SCAN single points at 540 eV on the search's structures. An O's lowest minimum may also be one that the search for hops came upon, and the low sites were searched hardest. The cell's lowest were relaxed again at 540 eV. A linear fit of ours, of the hybrids' energies to interatomic distances, then picked any further minima of charge +2 that a hybrid might put under the lowest, and up to three of those were converged too. One was passed over if it lay in another relaxed film, or if its own or a neighbour's undoing showed a gain in r²SCAN, or by that fit one of over half its depth in a hybrid. No value is the fit's. A formation energy has the Fermi level at the same method's conduction edge, with the atoms at rest, counts O from ½O₂ and H from ½H₂, and has Kumagai and Oba's correction for a charge's images, as the mean over the cell's converged structures at that charge. The level is the Fermi level at which the lowest forms that were found at the two charges tie, wherever they lie in the cell. It's counted from that edge, so one in the gap is negative. Lengths, charges and harmonic wavenumbers are r²SCAN's. In, Ga and Zn count as bonded to O within 2.65, 2.35 and 2.5 Å, and to H within 2.45, 2.2 and 2.25. A bond to O is broken or made if it passes that by 0.15 Å on both sides.", "film's_making": "The film is modelled by 7 cubic, periodic and stoichiometric cells of 156 atoms, with no surface and no hydrogen of their own. A learned potential cooled each from a melt, at 10 K/ps from 1,900 to 700 K, at no pressure. 1 more of this film's cells was dropped for beginning to crystallise. r²SCAN relaxed the cells to zero pressure, though a cube keeps a shear stress of about 1 GPa, and aged them: it put a vacancy (neutral, and +2) or a proton at each O, or a hydride beside each metal atom, relaxed, undid that and relaxed again, and kept any form that was over 0.04 eV lower with no O–O or metal–metal bond. A wider search can still find lower ones. A sputtered or ALD film isn't made so, and its structure may differ.", "known_errors": "In six cells of different compositions, r²SCAN's search for the ionised vacancy went on with more starts at every O, about 65% more hops and a longer anneal at 1,000 K, which lowered the lowest site in two, by 0.05 and 0.15 eV (2 and 10% of the long-range barrier). None of those cells was of lowered density. A minimum that is nearer to several relaxed films than to the first takes the greatest of their gains, which may be too much. At the search's own sites every method takes r²SCAN's gain, which the lowest has in about a third of the cells. Some of a site's depth in a hybrid may be a gain of the film's that r²SCAN lacks. The remaining tests were of defects at single sites in such films. Forms in five compositions were relaxed again in cells eight times as large, in r²SCAN at the lower cutoff and with no new search. Some bare vacancies then gave their electrons to the band, and fell by 0.4 to 1.5 eV (30% of r²SCAN's gap or more), so the small cell can hold forms that a film wouldn't. They were all three neutral ones whose filled level lay within 0.3 eV of the conduction edge, three of 13 from there to 0.7, and seven of nine at +1 within 0.6, but none of 13 deeper forms. With electrons kept at the defect, 39 levels moved by 0.05 eV (root mean square; 4% of that gap), and 81 formation energies by 0.06, but 20 others, in which more than five atoms move over 0.5 Å, by 0.18 (15%). At the same structures, 16 r²SCAN levels differed in VASP by 0.04 eV, and 40 formation energies by 0.07 (root mean squares; 3 and 5% of the gap). From each method's conduction edge, 29 levels lay on average 0.57 eV higher in r²SCAN than in the RPA with G₀W₀'s edge, and 0.40 higher in HSE06 (19 and 14% of G₀W₀'s gap). DD-PBE0's and HISS's differed from the RPA's by 2 and 5% of it (root mean squares), though their gaps are 17% wider.", "lab_check": "We found no measured thermodynamic level or formation energy of this defect in an amorphous film, so those and their trends with composition are unchecked. In crystalline ZnO, each method makes the vacancy deep, with no stable +1 charge, as is observed. Its filled level's depth there was 32% (1.0 eV) less than its absorption peak's energy in HSE06, which misses our bar of 0.8 eV, and 9 to 11% less in DD-PBE0 and HISS. With no bar set, 53 neutral vacancies' filled levels in amorphous InGaZnO₄ were compared with the mean optical depths of states in two sorts of transistor, which were put down to vacancies only by comparison with DFT. On average HSE06's were 17 and 31% too shallow, DD-PBE0's 36 and 13% too deep, and HISS's within 15%. HSE06's gap of amorphous InGaZnO₄ is 21% under measured ones, and DD-PBE0's and HISS's are 8 to 9% over.", "cell": {"name": "cell 7", "atoms": "In24 Zn48 O84", "side_Å": 12.44, "film's_density_g/cm³": 6.17, "defects_per_cm³": "5e+20"}, "table_in_r²SCAN": {"columns": "the O that was taken out and its metals; after a plain relaxation, the O whose place is vacant, the furthest move of an atom in Å and the energy; and the energy of the lowest minimum that was found with the first O's place vacant. Energies are in eV, over the table's lowest.", "rows": ["72 InZn3 72 0.8 2.24 2.22", "73 InZn3 73 0.6 0.76 0.33", "74 In2Zn2 74 0.8 1.68 1.68", "75 InZn3 75 0.7 1.73 1.73", "76 In2Zn2 76 0.8 1.72 1.72", "77 In2Zn 77 1.0 1.84 1.81", "78 In2Zn2 111 2.6 1.36 1.86", "79 InZn3 79 0.6 0.67 0.16", "80 InZn3 80 1.4 1.73 1.58", "81 InZn3 81 1.0 1.49 1.45", "82 In2Zn 82 1.1 1.88 1.80", "83 In2Zn2 83 0.5 3.14 3.14", "84 In3Zn 84 0.8 1.66 1.51", "85 InZn3 85 1.7 1.91 1.88", "86 InZn3 86 0.7 1.45 1.31", "87 In2Zn2 87 1.5 1.23 1.22", "88 In2Zn2 88 1.4 0.57 0.19", "89 InZn3 89 1.0 1.22 1.22", "90 In2Zn2 90 0.6 0.07 0.06", "91 In3Zn 91 0.8 2.06 2.06", "92 In3Zn 92 0.6 1.69 1.61", "93 InZn3 93 0.9 1.35 1.21", "94 In3Zn 94 1.1 0.89 0.78", "95 InZn3 95 0.7 2.26 1.93", "96 InZn3 96 1.0 2.26 2.26", "97 In2Zn 97 1.3 1.48 1.09", "98 In2Zn3 98 1.1 1.41 1.34", "99 InZn3 99 0.9 1.07 0.70", "100 In3Zn 100 0.6 1.31 1.06", "101 InZn3 101 0.8 2.16 2.00", "102 InZn3 102 0.9 0.75 0.50", "103 In3Zn2 103 1.4 0.85 0.68", "104 In2Zn2 132 1.6 1.61 2.26", "105 In2Zn2 105 0.6 2.41 2.13", "106 In2Zn2 106 1.0 2.00 2.00", "107 Zn4 107 1.3 1.21 1.21", "108 Zn4 108 1.6 2.11 2.11", "109 InZn3 109 1.0 1.61 1.43", "110 In2Zn2 110 0.5 1.98 1.65", "111 In3Zn2 111 0.6 1.35 1.35", "112 InZn3 112 1.0 2.30 2.30", "113 InZn3 113 1.1 1.61 1.61", "114 InZn4 102 2.3 0.98 none", "115 In2Zn2 115 0.3 1.62 1.62", "116 In2Zn2 116 1.1 2.03 1.78", "117 InZn3 153 1.6 0.50 0.47", "118 In2Zn 118 0.3 2.06 2.00", "119 In2Zn2 88 1.7 0.34 none", "120 InZn3 120 1.0 2.15 1.66", "121 In2Zn2 121 1.1 0.47 0.25", "122 Zn4 122 0.9 1.48 1.19", "123 In2Zn2 123 0.5 2.07 1.95", "124 In2Zn2 145 2.2 1.52 none", "125 In2Zn2 125 1.2 0.68 0.41", "126 In2Zn2 126 1.4 1.03 0.85", "127 InZn3 127 0.7 2.24 2.09", "128 InZn3 128 1.2 2.00 2.00", "129 InZn3 129 0.9 2.01 2.01", "130 In3Zn 130 0.9 1.77 1.48", "131 InZn2 131 0.7 1.10 0.78", "132 In2Zn3 132 0.7 1.60 1.60", "133 In2Zn3 133 0.7 1.22 0.74", "134 Zn4 134 0.7 2.58 2.31", "135 In3Zn2 144 1.6 1.63 1.69", "136 InZn3 136 0.6 2.11 2.03", "137 InZn3 137 0.9 2.19 2.19", "138 In3Zn 138 0.6 1.93 1.93", "139 Zn4 139 0.6 2.32 2.03", "140 In2Zn2 140 1.4 0.13 0.00", "141 Zn4 141 0.6 2.21 1.12", "142 In2Zn2 142 1.2 0.61 0.47", "143 In2Zn 143 0.6 1.97 1.97", "144 InZn3 144 0.8 1.62 1.49", "145 In2Zn2 145 1.7 1.30 1.26", "146 In2Zn2 146 1.0 1.76 1.68", "147 In2Zn2 142 1.7 0.61 1.79", "148 In4 94 1.6 0.98 0.77", "149 In2Zn 149 1.0 1.76 1.72", "150 Zn4 150 0.8 1.23 0.43", "151 In2Zn2 151 0.9 1.05 0.96", "152 In2Zn2 117 2.1 0.47 1.56", "153 InZn3 117 1.7 0.60 0.50", "154 In2Zn2 90 2.1 0.07 none", "155 InZn3 90 2.5 0.07 none"], "after_a_plain_relaxation": {"mean_eV": 1.48, "standard_deviation_eV": 0.65, "mean_by_metals_eV": {"In2Zn2": "1.24 at 27 sites", "In3Zn2": "1.27 at 3 sites", "In2Zn3": "1.41 at 3 sites", "InZn3": "1.57 at 28 sites", "In3Zn": "1.62 at 7 sites", "In2Zn": "1.83 at 6 sites", "Zn4": "1.88 at 7 sites"}}}, "cell's_gap_eV": {"r²SCAN": 0.93, "HSE06": 2.03, "HISS": 2.93, "HSE06, relaxed": 2.07}, "lowest_at_charge_+2": [{"site": "O 140 (In2Zn2)", "its_metals_in_the_perfect_film_(and_how_many_O_each_has)": "Zn at 1.95 Å (4 O), Zn at 1.98 Å (4 O), In at 2.17 Å (6 O), In at 2.28 Å (6 O)", "film's_change": {"furthest_move": "Zn by 1.29 Å", "move_over_0.5_Å": "8 Zn, 7 O and 1 In", "bonds_broken": "2 In–O and 7 Zn–O", "bonds_made": "2 In–O and 8 Zn–O"}, "atoms_within_3.5_Å_xyz": "O 0.97 0.56 -1.97; O -0.78 -1.95 0.99; In 0.87 -1.12 1.88; Zn 2.37 0.71 -0.61; Zn 0.07 2.25 -1.50; In -0.41 -0.87 -2.64; O 2.65 -0.44 0.90; O 1.38 2.50 0.07; O -2.80 0.31 0.88; Zn -2.55 -1.51 0.10; O -0.37 0.19 3.05; Zn -2.29 2.05 0.17; O -2.26 -1.20 -1.76; O -1.79 1.91 -1.81; O 0.81 -2.45 -1.94; Zn 0.05 -3.26 -0.33", "formation_energy_eV": {"r²SCAN": 1.29, "HSE06": 1.37, "DD-PBE0": 1.99, "HSE06, relaxed": 1.41}, "notes": ["Here or in a minimum beside it the film itself has relaxed for good, for which 0.13 eV, from the search, was added to every method's energy."]}, {"site": "O 90 (In2Zn2)", "its_metals_in_the_perfect_film_(and_how_many_O_each_has)": "Zn at 2.07 Å (5 O), Zn at 2.08 Å (5 O), In at 2.13 Å (6 O), In at 2.17 Å (6 O)", "film's_change": {"furthest_move": "Zn by 1.39 Å", "move_over_0.5_Å": "2 Zn, 3 O and 2 In", "bonds_broken": "2 In–O and 2 Zn–O", "bonds_made": "1 In–O and 2 Zn–O"}, "atoms_within_3.5_Å_xyz": "O 1.93 0.71 -0.21; Zn -1.99 0.85 -0.27; Zn 0.62 2.16 0.10; In 2.00 -1.45 -0.19; O -1.96 -0.82 -1.34; O 0.87 -1.78 1.66; In -0.18 -0.24 2.63; O -1.91 0.77 1.69; O 0.80 1.55 2.09; O -1.10 2.39 -0.95; Zn -1.03 -2.55 -0.91; O 0.85 -2.96 -1.03; Zn 2.68 0.94 -1.98", "formation_energy_eV": {"r²SCAN": 1.35, "HSE06": 1.41, "DD-PBE0": 2.02, "HISS": 2.37, "HSE06, relaxed": 1.45}}], "lowest_at_charge_0,_from_260_starts": [{"site": "O 110 (In2Zn2)", "trapped_electrons": {"of_the_highest_filled_level": "In with 3 O has 18% (and gains 0.78 e), Zn with 3 O has 14% (and gains 0.35 e)", "closest_of_those_metals": "In–Zn at 2.64 Å, against 3.21 in the perfect film"}, "film's_change": {"furthest_move": "Zn by 0.95 Å", "move_over_0.5_Å": "2 Zn and 5 O", "bonds_broken": "2 In–O and 2 Zn–O", "bonds_made": "1 In–O and 3 Zn–O"}, "atoms_within_3.5_Å_xyz": "In -0.21 -0.25 1.80; Zn -0.99 1.59 0.08; In -0.22 -2.12 -0.83; Zn 2.48 -0.54 -0.28; O 1.99 1.01 -1.25; O -0.30 -2.35 1.24; O 2.07 -0.33 1.68; O -0.48 -1.28 -2.72; O -2.86 1.29 -0.30; Zn 1.43 2.72 -0.69; O 1.95 -2.22 -1.20; O -2.44 -2.10 -0.66; O -0.46 3.16 -0.93", "formation_energy_eV": {"r²SCAN": 3.04}, "notes": ["Here or in a minimum beside it the film itself has relaxed for good, for which 0.11 eV, from the search, was added to every method's energy."]}, {"site": "O 142 (In2Zn2)", "trapped_electrons": {"of_the_highest_filled_level": "In with 3 O has 21% (and gains 0.75 e), Zn with 3 O has 14% (and gains 0.32 e)"}, "film's_change": {"furthest_move": "Zn by 1.06 Å", "move_over_0.5_Å": "3 Zn and 4 O", "bonds_broken": "3 In–O and 2 Zn–O", "bonds_made": "1 In–O and 7 Zn–O"}, "atoms_within_3.5_Å_xyz": "Zn 1.48 -0.72 -0.67; In -0.65 0.27 -2.02; O -1.23 1.80 0.62; O 2.25 0.34 0.75; In 0.75 1.98 1.20; O -2.45 -1.35 0.25; Zn -2.68 0.53 0.83; Zn -1.37 -2.03 1.79; O 1.85 2.65 -0.50; In -0.75 -3.08 -1.06; O 2.52 -0.06 -2.21; O -0.15 2.38 -2.37; O -0.11 -3.25 0.91; Zn -1.55 2.91 -0.94", "formation_energy_eV": {"r²SCAN": 3.05, "HSE06": 2.55, "DD-PBE0": 2.57, "HISS": 2.74, "HSE06, relaxed": 2.54}}], "level_(+2/0)_from_the_conduction_edge_eV": {"r²SCAN": 0.88, "HSE06": 0.59, "DD-PBE0": 0.29, "HISS": 0.26, "HSE06, relaxed": 0.57}, "methods_agree_on_its_sign": true, "notes": ["The defect was undone at 69 minima of charge +2, and gains of up to 0.56 eV were added back at 193 of all 567.", "In the search's r²SCAN a refused minimum lay 0.50 eV (45% of the long-range barrier) under the lowest site, in a film that had relaxed for good, with the gain that was then known added back. It wasn't kept, as its own or a neighbouring minimum's test found a still lower film, though it may not have taken all that gain.", "In the search's r²SCAN a refused minimum lay 0.35 eV (32% of the long-range barrier) under the lowest site, in a film that had relaxed for good, with the gain that was then known added back. It wasn't kept, as its own or a neighbouring minimum's test found a still lower film, though it may not have taken all that gain."], "run_times": ["rough r²SCAN relaxations of a search, in our DFT code, 70 runs (155 atoms): 114 to 586 s each on 8 vCPUs (AMD EPYC, Intel Xeon).", "relaxations with a learned potential, and not DFT, 2 runs (155 atoms): 54 to 63 s each on one shared H100.", "rough r²SCAN relaxations of a search, in our DFT code, 42 runs (155 to 156 atoms): 7 to 59 s each on one H200.", "anneals by molecular dynamics, and relaxations with a learned potential, and not DFT, 2 runs (155 atoms): 273 to 369 s each on one shared H100.", "r²SCAN single points at the search's sites, with the search for lower states, in our DFT code, 6 runs (155 atoms): 52 to 84 s each on one H200.", "r²SCAN relaxation and single point, in our DFT code, 14 runs (155 to 156 atoms): 11 to 14 s each on one H200.", "single points in HSE06, DD-PBE0, HISS, with the search for lower states, in our DFT code, 25 runs (155 to 156 atoms): 33 to 75 s each on one H200.", "HSE06 relaxation and single point, in our DFT code, 14 runs (155 to 156 atoms): 17 to 32 s each on one H200.", "single points in r²SCAN, HSE06, DD-PBE0, HISS, with the search for lower states, in our DFT code (156 atoms): 95 s on one H200.", "single points in HSE06, with the search for lower states, in our DFT code (156 atoms): 31 s on one H200.", "the whole cell's rough r²SCAN force constants, by finite differences, in our DFT code, 19 runs (155 atoms): 91 to 139 s each on one H200.", "r²SCAN saddle search and single point, in our DFT code, 11 runs (155 atoms): 11 to 22 s each on one H200.", "HSE06 saddle search and single point, in our DFT code, 11 runs (155 atoms): 23 to 43 s each on one H200.", "the molecule O₂ in each method, in our DFT code (2 atoms): 65 s on one H200.", "r²SCAN saddle search and single point, in our DFT code, 4 runs (155 atoms): 223 to 383 s each on 8 vCPUs (AMD EPYC, Intel Xeon).", "single points in HSE06, DD-PBE0, HISS, with the search for lower states, in our DFT code, 4 runs (155 atoms): 41 to 60 s each on one H100.", "HSE06 saddle search and single point, in our DFT code, 4 runs (155 atoms): 28 to 41 s each on one H100.", "the whole cell's rough r²SCAN force constants, by finite differences, in our DFT code, 4 runs (155 atoms): 100 to 138 s each on one H100."]}